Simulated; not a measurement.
{"formula": "CrNpOSe2", "space_group": "C2/m", "property": "Mössbauer parameters", "of": {"nucleus": "237Np"}, "method": {"name": "r²SCAN", "program": "dft", "known_error": "In our tests its isomer shifts missed 6 measured ones by 6 mm/s on average, of a range of 92."}, "notes": ["The parameters are for atoms at rest. They are calculated with harder PAW data than usual. Velocities are for the γ ray of 59.54 keV. The coupling is eQVzz, for the ground level's tabulated quadrupole moment Q of +3886 mb (Stone, IAEA, INDC(NDS)-0833, 2021).", "The isomer shift is against NpAl₂, from the density at the nucleus by a straight line that is fitted to the measured shifts of 6 sites. So few sites, of which only one is in a metal, make the known error itself unsure. The one of Np(VI) was missed by 16 mm/s when it was left out of the fit. We haven't compared this nucleus's calculated couplings with measured ones.", "Spin–orbit coupling is left out, which can move the gradients at and beside Np. In our tests it moved some heavy elements' by next to nothing, and Bi's in Bi₂Se₃ by over half.", "The gradients are those of the magnetic state, whose order, uneven filling of the orbitals or slight distortion can give a site a gradient or an asymmetry that the structure's symmetry forbids.", "The remaining notes are on the crystal's structure and ground state.", "A partly filled 5f shell has several states in r²SCAN, and a calculation can end in one that is up to 0.1 eV per atom above the lowest, with another gap and another ranking of the magnetic orders.", "The ground state's moments on neptunium are the spins alone, without the orbital moments that spin–orbit coupling brings. The real moments on neptunium, and their order, may be quite different, or they may vanish.", "r²SCAN puts the filled 5f levels of neptunium too high and the empty ones too low, which can close a gap, and then makes its magnetic order unreliable.", "Without a U, r²SCAN can turn an insulating sulfide or selenide with moments into a metal, as r²SCAN did GaV₄S₈ in our tests, though most such metals had no gap in HSE06 either.", "r²SCAN can give a metal moments that are too large, or that the real one lacks, and can choose the wrong order."], "caution": "The crystal's structure or ground state is in some doubt; see the notes after the results.", "values": {"sites": {"Np": {"isomer_shift_mm_per_s": 24, "quadrupole_coupling_mm_per_s": null}}}, "structure": {"cell": {"a": 11.642, "b": 3.837, "c": 8.242, "beta": 90.84}, "sites": [["Cr", "2a", 0, 0, 0], ["Cr", "2d", 0, 0.5, 0.5], ["Np", "4i", 0.2255, 0, 0.3033], ["O", "4i", 0.3329, 0, 0.5566], ["Se", "4i", 0.0483, 0, 0.7001], ["Se", "4i", 0.3581, 0, 0.9676]], "relaxed_in": "r²SCAN", "starting_structure": "a calculated one from the Open Quantum Materials Database"}, "ground_state": {"method": "r²SCAN", "program": "dft", "energy_above_hull_meV_per_atom": 0, "magnetic_order": "ferromagnetic", "kind_of_order_is_decided_in_this_method": false}, "notes_on_the_results": {"notes": ["At Np the calculation gives a quadrupole coupling eQVzz of +71.68 mm/s, from Vzz = +36.6 at 69° to its shortest bond (to O) and η = 0.05, with Vzz in 10²¹ V/m².", "No quadrupole coupling is given as a value, since the f shell may be partly filled, and this calculation can't be relied on for which of its orbitals are filled.", "No hyperfine field is given, since at Np it usually comes mostly from the 5f electrons' orbital moment, which needs spin–orbit coupling.", "The remaining notes are on the crystal's structure and ground state.", "The magnetic order is undecided, since the lowest states are too close to rank with confidence.", "Spin–orbit coupling takes the ground state's density of states at the Fermi level from 0.24 to 0.32 per eV per atom."]}, "run_times": {"this_property": ["r²SCAN single point with electric field gradients, 2 runs (10 atoms, spin-polarised, 800 eV cutoff): 5.5 min (1,080 k-points) and 24 min (2,058 k-points) on 16 vCPUs (Intel Xeon)."]}}